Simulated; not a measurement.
{"formula": "Rb3La2PaSe6", "space_group": "C2/m", "property": "band gap", "method": {"name": "HSE06, without phonons or spin–orbit coupling", "program": "dft", "known_error": "In our tests HSE06 left no gap in two magnets that are measured to have one of about 1 eV or more."}, "notes": ["The calculation keeps the crystal's symmetry, so it could miss a gap that needs orbitals or charges to order, or atoms to pair.", "The remaining notes are on the crystal's structure and ground state.", "Few compounds of Pa have been made, so a missing competing phase is likelier than usual.", "A partly filled 5f shell has several states in r²SCAN, and a calculation can end in one that is up to 0.1 eV per atom above the lowest, with another gap and another ranking of the magnetic orders.", "r²SCAN puts the filled 5f levels of protactinium too high and the empty ones too low, which can close a gap.", "r²SCAN+rVV10 can give a metal moments that are too large, or that the real one lacks, and can choose the wrong order."], "caution": "The crystal's structure or ground state is in some doubt; see the notes after the results.", "values": {"band_gap_eV": 0.0}, "structure": {"cell": {"a": 7.578, "b": 13.139, "c": 8.296, "beta": 107.74}, "sites": [["Rb", "2a", 0, 0, 0], ["Rb", "4g", 0, 0.3305, 0], ["La", "4h", 0, 0.1651, 0.5], ["Pa", "2d", 0, 0.5, 0.5], ["Se", "4i", 0.2466, 0, 0.7068], ["Se", "8j", 0.2293, 0.3377, 0.7045]], "relaxed_in": "r²SCAN+rVV10", "starting_structure": "a calculated one from the Alexandria database"}, "ground_state": {"method": "r²SCAN+rVV10", "program": "dft", "energy_above_hull_meV_per_atom": 24, "band_gap_eV": 0.0, "band_gap_with_spin_orbit_eV": 0.0, "magnetic_order": "antiferromagnetic"}, "notes_on_the_results": {"notes": ["The remaining notes are on the crystal's structure and ground state.", "The ground state's moments on protactinium are the spins alone, without the orbital moments that spin–orbit coupling brings. The real moments on protactinium, and their order, may be quite different, or they may vanish."]}, "run_times": {"this_property": ["HSE06 single point with band energies, 2 runs (24 atoms, 12 k-points, bands at 9 k-points, spin-polarised): 24 to 27 min each on 32 vCPUs (Intel Xeon).", "PBEsol+U single point, 3 runs (24 atoms, 4 k-points, spin-polarised): 58 s to 18 min each on 4 vCPUs (Intel Xeon), summing to 20 min.", "PBEsol+U search for the lowest filling of the orbitals (24 atoms, 4 k-points, spin-polarised, light settings): 5.3 min on 4 vCPUs (Intel Xeon).", "Together these used 29 vCPU-hours."]}}